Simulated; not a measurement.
{"formula": "Ra(AsF6)2", "space_group": "P1", "property": "refractive index and optical absorption", "method": {"name": "r²SCAN+rVV10 by independent particles, moved to HSE06's gap, without excitons, local fields, phonons or spin–orbit coupling", "program": "dft", "known_error": "In our tests on 54 crystals with direct gaps over 1.2 eV, it missed the refractive index measured below the gap by 3% on average, while Abbe numbers were about a quarter too high, and absorption near the edge was often only half the measured."}, "notes": ["Local fields would lower the index and the absorption most for light polarised perpendicular to its layers. In our tests on four layered semiconductors, that index less the one within the layers was 0.2 to 0.6 too high, so a large birefringence may be half the real one, and a small one many times too small or of the wrong sign.", "The onsets rest on HSE06's gap, which is too narrow in such halides, and leave out excitons, which lower a real edge and so take back part of that error. In our tests on five, that gap lay from 1.5 eV under the measured edge of absorption to 0.3 above it.", "The remaining notes are on the crystal's structure and ground state.", "Nearly all the compounds of Ra from which the hull is built are copies of like elements' compounds, so a missing competing phase is likelier than usual.", "The gap of a halide in r²SCAN+rVV10 is typically 25 to 35% too narrow, by our tests."], "values": {"refractive_index_at_long_wavelengths": 1.44, "electronic_permittivity": 2.08, "refractive_index_at_589_nm": 1.45, "birefringence_at_long_wavelengths": 0.006, "birefringence_at_589_nm": 0.006, "abbe_number": 100, "onset_of_direct_absorption_at_1_per_μm_eV": 8.47, "onset_above_band_gap_eV": 0.46, "onset_of_direct_absorption_at_10_per_μm_eV": 8.81, "direct_absorption_at_589_nm_per_μm": 0, "efficiency_of_an_ideal_solar_cell_0.5_μm_thick_by_direct_absorption_percent": 0.0}, "structure": {"cell": {"a": 5.051, "b": 5.407, "c": 9.507, "alpha": 76.57, "beta": 75.61, "gamma": 62.06}, "sites": [["Ra", "1a", 0, 0, 0], ["As", "1a", 0.3068, 0.3102, 0.266], ["As", "1a", 0.3051, 0.454, 0.732], ["F", "1a", 0.0281, 0.5313, 0.8989], ["F", "1a", 0.067, 0.7616, 0.6452], ["F", "1a", 0.1319, 0.2626, 0.7036], ["F", "1a", 0.1659, 0.1374, 0.4118], ["F", "1a", 0.2438, 0.5794, 0.3524], ["F", "1a", 0.3839, 1.0522, 0.153], ["F", "1a", 0.4616, 0.4767, 0.0997], ["F", "1a", 0.4652, 0.6278, 0.7929], ["F", "1a", 0.5226, 0.1416, 0.8455], ["F", "1a", 0.5831, 0.3602, 0.5862], ["F", "1a", 0.6787, 0.1126, 0.2967], ["F", "1a", 0.9583, 0.5076, 0.2026]], "relaxed_in": "r²SCAN+rVV10", "starting_structure": "a guess, made by putting other elements into another crystal's structure, with its cell estimated from like compounds, by learned potentials and a fit to DFT's volumes"}, "ground_state": {"method": "r²SCAN+rVV10", "program": "dft", "energy_above_hull_meV_per_atom": 0, "magnetic_order": "none"}, "notes_on_the_results": {"notes": ["Every transition is moved up by 1.63 eV, which makes the least direct gap 8.04 eV, as in HSE06. The band gap in HSE06 is 8.01 eV, and without phonons nothing is absorbed between the two.", "The transition across r²SCAN+rVV10's least direct gap, at Γ, is weak: its Kane energy 2|p|²/m is 0.07 eV, as a mean over polarisations. That is summed over the 2 transitions within about 0.03 eV of the lowest. The first transition at that point whose mean Kane energy is 1 eV or more lies 0.45 eV higher.", "Direct absorption that is under 1 per μm, but can still matter in a thick piece, begins at the least direct gap of 8.04 eV.", "Some polarisation reaches 1 per μm at 8.41 eV, and at 8.61 eV all of them do, a spread of 0.20 eV. The first polarisation lies at 36° from c and the last at 18° from b, 66° apart.", "Up to 15 eV, the mean ε₂, smoothed by 0.1 eV, has peaks of 1.4 at 9.8 eV and 4.5 at 13.4 eV."]}, "run_times": {"this_property": ["HSE06 single point with band energies (15 atoms, 24 k-points, bands at 5 k-points): 14 s on 16 vCPUs (AMD EPYC).", "r²SCAN+rVV10 single point with independent-particle optics, 2 runs (15 atoms, 90 k-points): 30 s (1 k-point for the optics, 37 empty bands) and 3.5 min (55 empty bands, k·p interpolation between the k-points) on 16 vCPUs (Intel Xeon).", "Together these used 67 vCPU-minutes."]}}